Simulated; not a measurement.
{"formula": "Pd3Pt2Zn", "space_group": "Cmmm", "property": "relaxed structure and formation energy", "method": {"name": "r²SCAN", "program": "dft", "known_error": "On alloys and other crystals with few anions or none in our tests, it missed measured formation enthalpies by 0.05 eV per atom and volumes by 1.5% on average. Its competing phases and elements may have used any of our builds. Put on one zero, their energies agreed within 0.13 meV per atom in nine of ten, but about one magnetic run in fifty ended in another state."}, "notes": ["A learned potential took the relaxation's first steps, and DFT finished it. No distortion of lower symmetry was looked for, except any that an order of spins or orbitals brings, so the crystal may be unstable against one.", "The values with spin–orbit coupling rest on a further run, with no atom moved. All the others leave it out.", "The hull is built from a list of measured and predicted phases of these elements, in the same method. Most of those were relaxed by a learned potential and then loosely by DFT, which in a few left the potential's cell as it was.", "In our tests the cohesive energies of 22 transition metals missed by 0.4 eV per atom on average, and a compound carries its elements' errors in proportion.", "The states at the Fermi level are averaged over about 0.1 eV.", "A label such as Pd1 counts that element's sites, in the structure's order.", "The formation energy is relative to fcc Pd (ferromagnetic in r²SCAN, unlike the real metal; the moments lower that metal by about 10 meV per Pd atom), fcc Pt and hcp Zn.", "Our list of phases has no other structure of this formula, so none was compared."], "values": {"formation_energy_eV_per_atom": -0.261, "energy_above_hull_meV_per_atom": 5, "cohesive_energy_eV_per_atom": 4.45, "band_gap_eV": 0.0, "states_at_fermi_level_per_eV_per_atom": 0.87, "unenhanced_sommerfeld_coefficient_mJ_per_K2_per_mol_of_atoms": 2.05, "density_g_per_cm3": 14.55, "volume_Å3_per_atom": 14.74, "magnetic_order": "none", "formation_energy_with_spin_orbit_eV_per_atom": -0.257, "band_gap_with_spin_orbit_eV": 0.0, "states_at_fermi_level_with_spin_orbit_per_eV_per_atom": 0.87, "dimensions_of_bonding": 3, "is_polar": false, "nearest_neighbours_Å": {"Pd–Zn": 2.7, "Pd–Pt": 2.73}, "neighbours": {"Pd1": "4 Pt at 2.73 Å, 4 Pd at 2.75 Å and 4 Zn at 2.75 Å [cuboctahedron]", "Pd2": "2 Zn at 2.70 Å, 4 Pd (2 at 2.75 and 2 at 2.80 Å) and 6 Pt (4 at 2.75 and 2 at 2.81 Å) [cuboctahedron]", "Pt": "8 Pd (2 at 2.73, 4 at 2.75 and 2 at 2.81 Å), 2 Pt at 2.75 Å and 2 Zn at 2.77 Å [cuboctahedron]", "Zn": "8 Pd (4 at 2.70 and 4 at 2.75 Å) and 4 Pt at 2.77 Å [cuboctahedron]"}, "shortest_distances_of_other_pairs_Å": {"Zn–Zn": 3.83}, "lowest_mixture_of_other_formulas": [{"formula": "Pd2Pt3Zn", "space_group": "Fddd", "share_of_atoms": 0.583, "formation_energy_eV_per_atom": -0.274, "structure_is_by_analogy": true}, {"formula": "Pd6PtZn", "space_group": "Fm-3m", "share_of_atoms": 0.333, "formation_energy_eV_per_atom": -0.2, "structure_is_by_analogy": true}, {"formula": "Pd2Zn", "space_group": "Pnma", "share_of_atoms": 0.083, "formation_energy_eV_per_atom": -0.48, "structure_is_from": "the Materials Project"}], "energy_above_that_mixture_meV_per_atom": 5}, "structure": {"cell": {"a": 3.826, "b": 11.716, "c": 3.946}, "sites": [["Pd", "2a", 0, 0, 0], ["Pd", "4j", 0, 0.163, 0.5], ["Pt", "4i", 0, 0.3343, 0], ["Zn", "2c", 0.5, 0, 0.5]], "relaxed_in": "r²SCAN", "before_relaxation": {"source": "a guess, made by putting other elements into another crystal's structure, and relaxing or resizing it with learned potentials", "space_group": "Cmmm", "cell": {"a": 3.839, "b": 11.662, "c": 3.945}, "sites": [["Pd", "2a", 0, 0, 0], ["Pd", "4j", 0, 0.1618, 0.5], ["Pt", "4i", 0, 0.334, 0], ["Zn", "2c", 0.5, 0, 0.5]]}}, "notes_on_the_results": {"notes": ["The relaxed crystal is itself among the listed phases, one built by analogy with a form of Pd₃Pt₂Sb.", "No lower state came from starting with parallel or opposed spins."]}, "run_times": {"relaxation_and_ground_state": ["The learned potential PET-MAD, first guess at the structure, which DFT may not use (6 atoms): 7 s on 4 vCPUs (AMD EPYC).", "r²SCAN single point, 17 runs: from 8 s (6 atoms, 120 k-points, spin-polarised) to 31 s (12 atoms, 200 k-points, spin-polarised, light settings) on 4 vCPUs (AMD EPYC), summing to 4.2 min.", "r²SCAN single point, 2 runs (12 atoms, spin-polarised, light settings): 12 s (189 k-points) and 14 s (270 k-points) on 16 vCPUs (AMD EPYC).", "r²SCAN relaxation (6 atoms, 400 k-points, 6 steps): 18 s on 4 vCPUs (AMD EPYC).", "r²SCAN single point with band energies (6 atoms, 480 k-points, bands at 375 k-points): 8 s on 16 vCPUs (AMD EPYC).", "r²SCAN single point with density of states (6 atoms, 288 k-points, 2,304-point k-mesh for the density of states): 16 s on 4 vCPUs (AMD EPYC).", "r²SCAN+SOC single point with density of states (6 atoms, 288 k-points, 2,304-point k-mesh for the density of states): 21 s on 16 vCPUs (AMD EPYC).", "Together these used 34 vCPU-minutes."]}}